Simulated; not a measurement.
{"formula": "FeBr2", "space_group": "C2/m", "property": "a calculation that gave no result", "of": "the formation energy and the cohesive energy", "method": {"name": "the RPA on formation and cohesion, starting from the crystal as relaxed in r²SCAN+U+rVV10 (U = 2.5 eV on Fe)", "program": "VASP 6.6.1", "in_general": "Exact exchange plus correlation in the random-phase approximation (RPA), on r²SCAN's orbitals, for the relaxed crystal, its elements and most free atoms, without vibrations. It takes metals and magnets. In our tests it missed 41 measured formation enthalpies by 0.05 eV per atom on average, and r²SCAN by 0.07. Twelve light insulators' cohesive energies were 0.1 to 0.4 eV per atom below the measurements in Goldzak et al. (2022). VASP gives the exchange and correlation energies. In a second check, our DFT code repeats them for the crystal and most elements, but no free atom. Our own scripts combine and extrapolate runs with several cutoffs, k-meshes, boxes and frozen cores."}, "notes": ["Its times may leave out other runs that it had begun."], "structure": {"cell": {"a": 6.597, "b": 3.729, "c": 6.22, "beta": 90.11}, "sites": [["Fe", "2a", 0, 0, 0], ["Br", "4i", 0.3339, 0, 0.7597]], "relaxed_in": "r²SCAN+U+rVV10 (U = 2.5 eV on Fe)", "starting_structure": "a measured one from the Crystallography Open Database"}, "notes_on_the_results": {"notes": ["Started afresh, as the RPA's runs are, r²SCAN didn't reach the state that it was relaxed in. It changed one Fe atom's moment from 3.6 to 3.5 μB and the gap from 2.6 to 0.0 eV."]}, "run_times": {"this_calculation": ["Choice of k-meshes: 1 s on 4 vCPUs (AMD EPYC).", "VASP, r²SCAN ground state (6 atoms, 16 k-points, spin-polarised): 33 s on 16 vCPUs (AMD EPYC).", "Together these used 8.9 vCPU-minutes."]}}